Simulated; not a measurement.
{"formula": "La9B3C6Br5", "space_group": "Pmmn", "property": "relaxed structure and formation energy", "method": {"name": "r²SCAN", "program": "dft", "known_error": "On compounds other than oxides and halides in our tests, it missed measured formation enthalpies by 0.06 eV per atom and volumes by 1.6% on average. Its competing phases and elements may have used any of our builds. Put on one zero, their energies agreed within 0.13 meV per atom in nine of ten, but about one magnetic run in fifty ended in another state."}, "notes": ["A learned potential took the relaxation's first steps, and DFT finished it. No distortion of lower symmetry was looked for, except any that an order of spins or orbitals brings, so the crystal may be unstable against one.", "The hull is built from a list of measured and predicted phases of these elements, in the same method. Most of those were relaxed by a learned potential and then loosely by DFT, which in a few left the potential's cell as it was.", "The states at the Fermi level are averaged over about 0.1 eV.", "A label such as La1 counts that element's sites, in the structure's order.", "Our list of phases has no other structure of this formula, so none was compared."], "values": {"formation_energy_eV_per_atom": -1.117, "energy_above_hull_meV_per_atom": 0, "cohesive_energy_eV_per_atom": 5.74, "band_gap_eV": 0.0, "states_at_fermi_level_per_eV_per_atom": 0.38, "unenhanced_sommerfeld_coefficient_mJ_per_K2_per_mol_of_atoms": 0.91, "density_g_per_cm3": 5.65, "volume_Å3_per_atom": 22.41, "magnetic_order": "none", "dimensions_of_bonding": 3, "is_polar": false, "nearest_neighbours_Å": {"B–C": 1.48, "La–C": 2.43, "La–B": 2.64, "La–Br": 3.13}, "neighbours": {"La1": "2 B at 2.64 Å, 4 C at 2.81 Å, 4 Br (2 at 3.29 and 2 at 3.72 Å) and 2 La at 3.70 Å", "La2": "3 C (1 at 2.43 and 2 at 2.67 Å), 2 B at 3.03 Å, 3 Br (1 at 3.30 and 2 at 3.40 Å) and 8 La at 3.68 to 3.97 Å", "La3 and La5": "3 C at 2.49 to 2.62 Å, 2 B at 3.10 to 3.14 Å and 3 Br at 3.28 to 3.37 Å", "La4": "2 B at 2.67 Å, 4 C (2 at 2.76 and 2 at 2.79 Å), 3 Br (1 at 3.13 and 2 at 3.31 Å) and 6 La at 3.65 to 3.97 Å", "B1 and B2": "2 C at 1.48 Å (145 to 152° apart) and 6 La (2 at 2.64 to 2.67 and 4 at 3.03 to 3.14 Å)", "C1, C2 and C3": "1 B at 1.48 Å and 5 La at 2.43 to 2.81 Å", "Br1": "6 La (2 at 3.29 and 4 at 3.40 Å)", "Br2": "6 La (3 at 3.30, 2 at 3.31 and 1 at 3.72 Å)", "Br3": "5 La at 3.13 to 3.37 Å"}, "lowest_mixture_of_other_formulas": [{"formula": "La3BC2Br2", "space_group": "Pnma", "share_of_atoms": 0.411, "formation_energy_eV_per_atom": -1.205, "structure_is_from": "the Materials Project"}, {"formula": "La6B2C3Br3", "space_group": "P2/m", "share_of_atoms": 0.332, "formation_energy_eV_per_atom": -1.081, "structure_is_by_analogy": true}, {"formula": "La2C2Br", "space_group": "C2/c", "share_of_atoms": 0.217, "formation_energy_eV_per_atom": -1.046, "structure_is_by_analogy": true}, {"formula": "LaB4", "space_group": "P4/mbm", "share_of_atoms": 0.04, "formation_energy_eV_per_atom": -0.623, "structure_is_from": "the Materials Project"}], "energy_above_that_mixture_meV_per_atom": -10}, "structure": {"origin_choice": 2, "cell": {"a": 3.893, "b": 33.267, "c": 7.961}, "sites": [["La", "2a", 0.25, 0.25, 0.0515], ["La", "4e", 0.25, 0.1946, 0.4542], ["La", "4e", 0.25, 0.5093, 0.695], ["La", "4e", 0.25, 0.5957, 0.4132], ["La", "4e", 0.25, 0.6337, 0.847], ["B", "2b", 0.25, 0.75, 0.7244], ["B", "4e", 0.25, 0.0801, 0.3667], ["C", "4e", 0.25, 0.0434, 0.4726], ["C", "4e", 0.25, 0.1246, 0.3671], ["C", "4e", 0.25, 0.7068, 0.7692], ["Br", "2b", 0.25, 0.75, 0.2824], ["Br", "4e", 0.25, 0.1518, 0.8277], ["Br", "4e", 0.25, 0.5481, 0.074]], "relaxed_in": "r²SCAN", "before_relaxation": {"source": "a calculated one from the Materials Project", "space_group": "Pmmn", "origin_choice": 2, "cell": {"a": 3.889, "b": 33.322, "c": 7.982}, "sites": [["La", "2a", 0.25, 0.25, 0.0487], ["La", "4e", 0.25, 0.1945, 0.45], ["La", "4e", 0.25, 0.5092, 0.6953], ["La", "4e", 0.25, 0.5956, 0.4153], ["La", "4e", 0.25, 0.6331, 0.8497], ["B", "2b", 0.25, 0.75, 0.7268], ["B", "4e", 0.25, 0.0799, 0.363], ["C", "4e", 0.25, 0.0436, 0.4729], ["C", "4e", 0.25, 0.1246, 0.3649], ["C", "4e", 0.25, 0.7066, 0.7719], ["Br", "2b", 0.25, 0.75, 0.2856], ["Br", "4e", 0.25, 0.152, 0.8268], ["Br", "4e", 0.25, 0.548, 0.0743]]}}, "notes_on_the_results": {"notes": ["Through its 3 to 4 C and 3 to 4 Br, each La shares faces with 0 to 4 La, edges with 6 to 9 La, and corners with 6 to 12 La. That count leaves out B.", "The formation energy is relative to double hcp La, α-rhombohedral B, graphite and solid Br₂.", "The relaxed crystal is itself among the listed phases, one from the Materials Project, and the Materials Project or the COD lists a sample in its space group.", "No lower state came from starting with parallel spins."]}, "run_times": {"relaxation_and_ground_state": ["The learned potential PET-MAD, first guess at the structure, which DFT may not use (46 atoms): 21 s on 4 vCPUs (AMD EPYC).", "r²SCAN single point, 5 runs (46 atoms): from 24 s (40 k-points, light settings) to 44 s (40 k-points, spin-polarised, light settings) on 16 vCPUs (AMD EPYC), summing to 3.0 min.", "r²SCAN relaxation (46 atoms, 40 k-points, 7 steps): 51 s on 16 vCPUs (AMD EPYC).", "r²SCAN single point with band energies (46 atoms, 48 k-points, bands at 75 k-points): 58 s on 16 vCPUs (AMD EPYC).", "Together these used 79 vCPU-minutes."]}}